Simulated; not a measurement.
{"formula": "K2LiPaS4", "space_group": "P2/m", "property": "relaxed structure and formation energy", "method": {"name": "r²SCAN+rVV10", "program": "dft", "known_error": "On compounds of Pa to Cm in our tests, with or without rVV10, it missed over 50 measured formation enthalpies by 0.07 to 0.08 eV per atom and 147 volumes by 2.2% on average. Its competing phases and elements may have used any of our builds. Put on one zero, their energies agreed within 0.13 meV per atom in nine of ten, but about one magnetic run in fifty ended in another state."}, "notes": ["A learned potential took the relaxation's first steps, and DFT finished it. No distortion of lower symmetry was looked for, except any that an order of spins or orbitals brings, so the crystal may be unstable against one.", "The values with spin–orbit coupling rest on a further run, with no atom moved. All the others leave it out. With Pa to Cm we haven't tested the coupling's effect on the formation energy against measurement, and it can differ much between functionals and between programs.", "The hull is built from a list of measured and predicted phases of these elements, in the same method. Most of those were relaxed by a learned potential and then loosely by DFT, which in a few left the potential's cell as it was.", "In our tests the cohesive energies of Th to Cm missed by up to 1 eV per atom.", "A label such as K1 counts that element's sites, in the structure's order.", "The formation energy is relative to bcc K, bcc Li, tetragonal Pa and orthorhombic S₈.", "Our list of phases has no other structure of this formula, so none was compared.", "Few compounds of Pa have been made, so a missing competing phase is likelier than usual.", "Protactinium has no stable isotope, so this crystal is radioactive.", "The gap in r²SCAN+rVV10 is typically 20 to 30% too narrow, by our tests.", "With spin–orbit coupling a gap in r²SCAN+rVV10 is usually too narrow, so it needn't be nearer the real one than the gap without."], "structure": {"cell": {"a": 6.676, "b": 4.108, "c": 7.555, "beta": 107.44}, "sites": [["K", "1a", 0, 0, 0], ["K", "1e", 0.5, 0.5, 0], ["Li", "1f", 0, 0.5, 0.5], ["Pa", "1g", 0.5, 0, 0.5], ["S", "2m", 0.2544, 0, 0.7013], ["S", "2n", 0.2708, 0.5, 0.3021]], "relaxed_in": "r²SCAN+rVV10", "before_relaxation": {"source": "a calculated one from the Alexandria database", "space_group": "P2/m", "cell": {"a": 6.775, "b": 4.148, "c": 7.626, "beta": 107.32}, "sites": [["K", "1a", 0, 0, 0], ["K", "1e", 0.5, 0.5, 0], ["Li", "1f", 0, 0.5, 0.5], ["Pa", "1g", 0.5, 0, 0.5], ["S", "2m", 0.2559, 0, 0.6993], ["S", "2n", 0.2749, 0.5, 0.3052]]}}, "values": {"formation_energy_eV_per_atom": -1.701, "energy_above_hull_meV_per_atom": 29, "cohesive_energy_eV_per_atom": 4.53, "band_gap_eV": 1.91, "gap_is_direct": false, "least_direct_gap_eV": 1.94, "density_g_per_cm3": 3.73, "volume_Å3_per_atom": 24.71, "magnetic_order": "none", "formation_energy_with_spin_orbit_eV_per_atom": -1.709, "band_gap_with_spin_orbit_eV": 1.69, "least_direct_gap_with_spin_orbit_eV": 1.72, "dimensions_of_bonding": 3, "is_polar": false, "nearest_neighbours_Å": {"Pa–S": 2.55, "Li–S": 2.67, "K–S": 3.11}, "neighbours": {"K1": "6 S (4 at 3.20 and 2 at 3.21 Å) [KS₆ octahedron, angles 79 to 101°]", "K2": "6 S (2 at 3.11 and 4 at 3.13 Å) [KS₆ octahedron, angles 75 to 105°]", "Li": "6 S (2 at 2.67 and 4 at 2.80 Å) [LiS₆ octahedron, angles 84 to 96°]", "Pa": "6 S (2 at 2.55 and 4 at 2.72 Å) [PaS₆ octahedron, angles 82 to 98°]", "S1": "1 Pa at 2.55 Å, 2 Li at 2.80 Å and 3 K (2 at 3.13 and 1 at 3.21 Å)", "S2": "1 Li at 2.67 Å, 2 Pa at 2.72 Å and 3 K (1 at 3.11 and 2 at 3.20 Å)"}, "shortest_distances_of_other_pairs_Å": {"K–K": 3.92, "Li–Pa": 3.92}, "lowest_mixture_of_other_formulas": [{"formula": "K3PaS4", "space_group": "P2/c", "share_of_atoms": 0.667, "formation_energy_eV_per_atom": -1.751, "structure_is_by_analogy": true}, {"formula": "Li3PaS4", "space_group": "P2/c", "share_of_atoms": 0.333, "formation_energy_eV_per_atom": -1.688, "structure_is_from": "Alexandria"}], "energy_above_that_mixture_meV_per_atom": 29}, "notes_on_the_results": {"notes": ["Through its 6 S, Li shares edges with 2 Li and 4 Pa. Through its 6 S, Pa shares edges with 4 Li and 2 Pa. That count leaves out K.", "No moments survive from a start with parallel spins.", "The band gap is indirect, from a point near k = (0.26, 0.01, −0.38) to the zone-boundary point k = (0.5, 0.5, −0.5). The least direct gap lies at the zone-boundary point k = (0.5, 0.5, 0). Here k is in the reciprocal axes of the conventional cell."]}, "run_times": {"relaxation_and_ground_state": ["The learned potential PET-MAD, first guess at the structure, which DFT may not use (8 atoms): 16 s on 4 vCPUs (Intel Xeon).", "r²SCAN+rVV10 single point, 3 runs (8 atoms): from 6 s (32 k-points) to 19 s (200 k-points) on 4 vCPUs (Intel Xeon), summing to 40 s.", "r²SCAN+rVV10 relaxation (8 atoms, 50 k-points, 7 steps): 27 s on 4 vCPUs (Intel Xeon).", "r²SCAN+rVV10 single point with band energies (8 atoms, 50 k-points, bands at 118 k-points): 12 s on 16 vCPUs (Intel Xeon).", "r²SCAN+rVV10 single point with band energies, 2 runs (8 atoms, 50 k-points): 8 s (bands at 17 k-points) and 20 s (bands at 54 k-points) on 4 vCPUs (Intel Xeon).", "r²SCAN+rVV10+SOC single point with band energies, 2 runs (8 atoms, 32 k-points): 8 s (bands at 11 k-points) and 8 s (with a search for the band edges over many further k-points) on 16 vCPUs (Intel Xeon).", "Together these used 15 vCPU-minutes."]}}